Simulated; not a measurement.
{"formula": "AgNbS3", "space_group": "Cmcm", "property": "Seebeck coefficient against doping and temperature", "of": {"carriers": "holes"}, "method": {"name": "Boltzmann equation at a constant relaxation time, on r²SCAN's bands with spin–orbit coupling", "program": "The DFT code and BoltzTraP2 26.3.1", "known_error": "In our tests on six undoped semimetals at 300 K, it had the wrong sign in four, and missed the measured coefficients by 9 to 177 μV/K. In later tests with the DFT code on ScAs and WSi₂, whose bands overlap by over 1 eV, it had the right signs, and missed their small coefficients by up to 7 μV/K. In our tests on 18 doped crystals with gaps under 1 eV in r²SCAN, it missed 76 measured coefficients by 24 μV/K in the median, and nine in ten by under 100."}, "notes": ["BoltzTraP2 interpolated the bands from 252 k-points that symmetry leaves distinct, and misses further points near the edges by about 1 meV.", "Each mass is that of one parabolic band with as many holes and the same conductivity or Seebeck coefficient. Those are of the holes alone, and count the undoped crystal's own among them.", "The values without an axis are for grains of all orientations side by side.", "While one sign of carrier conducts, the coefficient depends on how the relaxation time changes with energy, and not on its length. The second set of values has scattering in proportion to the density of states, which in doped crystals missed measurements by more, nearly always falling short, and sometimes had the wrong sign. Among undoped semimetals it had the measured sign in CoSi, NbP, NbAs, TaAs and ScAs, but on r²SCAN's bands not in Fe₂VAl.", "Doping only moves the Fermi level in the static crystal's bands, which is crude at 10²¹ per cm³. Phonon drag and polarons are left out, and whether the crystal can be so doped or so heated isn't calculated.", "The remaining notes are on the crystal's structure and ground state.", "r²SCAN puts Cu's and Ag's filled d levels too high, so such a compound's gap is typically 0.6 to 1.1 eV too narrow, and can close."], "caution": "Some of these results are doubtful; see the notes after them.", "values": {"net_doping_per_cm3": [1e+18, 1e+19, 1e+20, 1e+21], "seebeck_coefficient_microvolt_per_K": {"300 K": [20, 31, 66, 28], "600 K": [23, 32, 87, 55], "900 K": [26, 32, 82, 81]}, "seebeck_coefficient_with_scattering_by_density_of_states_microvolt_per_K": {"300 K": [25, 34, 46, -7], "600 K": [32, 36, 54, -11], "900 K": [33, 35, 46, -7]}, "seebeck_coefficient_by_axis_microvolt_per_K": {"a": {"300 K": [-6, 7, 69, 41], "600 K": [-7, 4, 82, 80], "900 K": [-12, -4, 68, 115]}, "b": {"300 K": [-23, -8, 74, 29], "600 K": [-21, -9, 82, 56], "900 K": [-11, -3, 65, 84]}, "c": {"300 K": [38, 47, 63, 24], "600 K": [46, 53, 89, 47], "900 K": [51, 56, 92, 69]}}, "conductivity_over_relaxation_time_1e18_per_ohm_m_s": {"300 K": [3.3, 3.3, 6.3, 41], "600 K": [5.2, 5.3, 7.3, 39], "900 K": [7.8, 7.9, 9.2, 37]}, "conductivity_over_relaxation_time_by_axis_1e18_per_ohm_m_s": {"a": {"300 K": [1.7, 1.7, 2.8, 22], "600 K": [2.8, 2.8, 3.5, 22], "900 K": [4.4, 4.4, 4.9, 22]}, "b": {"300 K": [1.8, 1.7, 3.0, 26], "600 K": [3.1, 3.1, 3.9, 24], "900 K": [5.0, 5.0, 5.4, 23]}, "c": {"300 K": [6.4, 6.6, 13, 74], "600 K": [9.8, 10, 14, 70], "900 K": [14, 14, 17, 65]}}, "undoped_seebeck_coefficient_microvolt_per_K": {"300 K": 18, "600 K": 22, "900 K": 25}, "undoped_seebeck_coefficient_with_scattering_by_density_of_states_microvolt_per_K": {"300 K": 24, "600 K": 31, "900 K": 33}, "undoped_seebeck_coefficient_by_axis_microvolt_per_K": {"a": {"300 K": -7, "600 K": -8, "900 K": -13}, "b": {"300 K": -25, "600 K": -22, "900 K": -12}, "c": {"300 K": 37, "600 K": 45, "900 K": 50}}, "undoped_conductivity_over_relaxation_time_1e18_per_ohm_m_s": {"300 K": 3.3, "600 K": 5.2, "900 K": 7.8}, "undoped_conductivity_over_relaxation_time_by_axis_1e18_per_ohm_m_s": {"a": {"300 K": 1.7, "600 K": 2.8, "900 K": 4.4}, "b": {"300 K": 1.8, "600 K": 3.2, "900 K": 5.0}, "c": {"300 K": 6.3, "600 K": 9.8, "900 K": 14}}, "undoped_carriers_of_each_sign_per_cm3": {"300 K": 2.8e+19, "600 K": 5.1e+19, "900 K": 8.5e+19}, "fermi_level_below_the_valence_band_top_eV": {"300 K": [0.05, 0.05, 0.13, 0.46], "600 K": [0.05, 0.05, 0.12, 0.44], "900 K": [0.05, 0.06, 0.11, 0.42]}, "conductivity_mass_in_electron_masses": {"300 K": [0.43, 0.43, 0.47, 0.7], "600 K": [0.48, 0.48, 0.5, 0.72], "900 K": [0.53, 0.53, 0.55, 0.77]}, "seebeck_mass_in_electron_masses": {"300 K": [0.56, 0.56, 0.56, 0.94], "600 K": [0.58, 0.58, 0.59, 0.93], "900 K": [0.63, 0.64, 0.66, 0.96]}, "highest_power_factor_over_relaxation_time_1e10_W_per_m_K2_s": {"300 K": 3.2, "600 K": 12, "900 K": 24}, "doping_at_that_power_factor_per_cm3": {"300 K": 1e+21, "600 K": 9e+20, "900 K": 1e+21}, "seebeck_coefficient_at_that_power_factor_microvolt_per_K": {"300 K": 28, "600 K": 57, "900 K": 81}, "with_a_coefficient_of_at_least_100_microvolt_per_K": {"highest_power_factor_over_relaxation_time_1e10_W_per_m_K2_s": {"900 K": 21}, "doping_at_that_power_factor_per_cm3": {"900 K": 5e+20}, "seebeck_coefficient_at_that_power_factor_microvolt_per_K": {"900 K": 101}}, "overlap_of_these_bands_eV": 0.09}, "structure": {"cell": {"a": 3.393, "b": 14.121, "c": 7.798}, "sites": [["Ag", "4a", 0, 0, 0], ["Nb", "4c", 0, 0.2629, 0.25], ["S", "4c", 0, 0.8977, 0.25], ["S", "8f", 0, 0.3269, 0.5703]], "relaxed_in": "r²SCAN", "starting_structure": "a calculated one from the Open Quantum Materials Database"}, "ground_state": {"method": "r²SCAN", "program": "dft", "energy_above_hull_meV_per_atom": 2, "magnetic_order": "none"}, "notes_on_the_results": {"notes": ["The undoped crystal's own electrons and holes change the coefficient by 10 μV/K or more up to 10¹⁹ per cm³ at 300 K, up to 10²⁰ at 600 K and up to 10²⁰ at 900 K, and the second set's often at heavier doping and lower temperature too. Those values hang on the overlap, and on giving electrons and holes the same relaxation time. r²SCAN can close a real gap. HSE06 gives these bands a gap of 0.29 eV.", "The bands have an overlap of 0.09 eV, against an overlap of 0.09 eV without spin–orbit coupling. A narrow gap or an overlap can change much with the method, and these results with it.", "Within 0.3 eV of their top, the valence bands have maxima at the zone-boundary point k = (0, 1, 0) (one valley). Here k is in the reciprocal axes of the conventional cell. Valleys with a barrier of under 15 meV between them count as one.", "If the real crystal has a gap, even HSE06 may leave it too narrow or closed, since the structure was relaxed without one, which can move the bonds that set it.", "The undoped values hang on the overlap, and the coefficient above all on the assumption that electrons and holes have the same relaxation time.", "The highest power factor is sought among the dopings of 10¹⁷ to 10²¹ per cm³ that give the coefficient the carriers' own sign, and leave the Fermi level within 0.5 eV of the overlap. At 300 and 900 K it is still rising at one of those limits. At 300, 600 and 900 K its coefficient is under 100 μV/K in size, so the carriers' own conduction of heat would leave a poor thermoelectric."]}, "run_times": {"this_property": ["r²SCAN+SOC single point with band energies, 3 runs (10 atoms, 270 k-points): from 29 s (bands at 64 k-points) to 56 s (bands at 118 k-points) on 16 vCPUs (Intel Xeon), summing to 2.0 min.", "BoltzTraP2, band interpolation and Boltzmann transport (10 atoms, 7 bands, 252 irreducible k-points): 3 s on 4 vCPUs (AMD EPYC).", "BoltzTraP2, band interpolation and search for valleys (10 atoms, 7 bands, 252 irreducible k-points): 3 s on 4 vCPUs (AMD EPYC).", "Together these used 32 vCPU-minutes."]}}